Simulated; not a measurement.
{"formula": "Ca3PCl3", "space_group": "Pm-3m", "property": "relaxed structure and formation energy", "method": {"name": "r²SCAN+rVV10", "program": "dft", "known_error": "On compounds with a large volume per atom in our tests, it missed measured formation enthalpies by 0.06 eV per atom and volumes by 1.7% on average. Its competing phases and elements may have used one too. Put on one zero, their energies agreed within 0.13 meV per atom in nine of ten, but about one magnetic run in fifty ended in another state."}, "notes": ["A learned potential took the relaxation's first steps, and DFT finished it. No distortion of lower symmetry was looked for, except any that an order of spins or orbitals brings, so the crystal may be unstable against one.", "The hull is built from a list of measured and predicted phases of these elements, in the same method. Most of those were relaxed by a learned potential and then loosely by DFT, which in a few left the potential's cell as it was.", "The formation energy is relative to fcc Ca, black P (measured enthalpies usually start from red P or else from white P, which lies higher) and Cl₂ molecules.", "The gap in r²SCAN+rVV10 is typically 20 to 30% too narrow, by our tests."], "values": {"formation_energy_eV_per_atom": -2.365, "energy_above_hull_meV_per_atom": 0, "cohesive_energy_eV_per_atom": 4.38, "band_gap_eV": 2.11, "gap_is_direct": true, "least_direct_gap_eV": 2.11, "density_g_per_cm3": 2.37, "volume_Å3_per_atom": 25.83, "magnetic_order": "none", "dimensions_of_bonding": 3, "is_polar": false, "nearest_neighbours_Å": {"Ca–Cl": 2.83, "Ca–P": 2.83}, "neighbours": {"Ca": "2 P at 2.83 Å and 4 Cl at 2.83 Å [CaP₂Cl₄ octahedron]", "P": "6 Ca at 2.83 Å", "Cl": "4 Ca at 2.83 Å"}, "shortest_distances_of_other_pairs_Å": {"Ca–Ca": 4.0}, "lowest_mixture_of_other_formulas": [{"formula": "Ca4PCl5", "space_group": "C2/m", "share_of_atoms": 0.714, "formation_energy_eV_per_atom": -2.479, "structure_is_from": "Alexandria"}, {"formula": "Ca2PCl", "space_group": "C2/c", "share_of_atoms": 0.286, "formation_energy_eV_per_atom": -1.979, "structure_is_by_analogy": true}], "energy_above_that_mixture_meV_per_atom": -29}, "measured": ["Measured at an unlisted temperature: a = 5.683 Å (Hadenfeldt and Herdejürgen, Journal of the Less-Common Metals 124, 93, 1986; COD 1530047). The relaxed volume is 1.5% smaller.", "Measured: volume 26.22 Å³/atom (diffraction)."], "structure": {"cell": {"a": 5.655}, "sites": [["Ca", "3c", 0, 0.5, 0.5], ["P", "1b", 0.5, 0.5, 0.5], ["Cl", "3d", 0.5, 0, 0]], "relaxed_in": "r²SCAN+rVV10", "before_relaxation": {"source": "a measured one from the Crystallography Open Database", "space_group": "Pm-3m", "cell": {"a": 5.683}, "sites": [["Ca", "3c", 0, 0.5, 0.5], ["P", "1b", 0.5, 0.5, 0.5], ["Cl", "3d", 0.5, 0, 0]]}}, "notes_on_the_results": {"notes": ["Through its 2 P and 4 Cl, Ca shares edges with 8 Ca, and corners with 6 Ca (Ca–P/Cl–Ca 180°).", "Learned potentials relaxed some other structures of this formula and put them higher, and DFT didn't calculate them, so one may still be lower. The nearest is in space group I4_132, and is estimated to lie about 20 meV per atom higher.", "The relaxed crystal is itself among the listed phases, one from the Materials Project, and the Materials Project or the COD lists a sample in its space group.", "No moments survive from a start with parallel spins.", "The band gap is direct, at Γ."]}, "run_times": {"relaxation_and_ground_state": ["r²SCAN+rVV10 single point, 2 runs (7 atoms): 6 s (54 k-points, spin-polarised) and 6 s (256 k-points) on 4 vCPUs (AMD EPYC).", "r²SCAN+rVV10 relaxation (7 atoms, 54 k-points, 4 steps): 7 s on 4 vCPUs (AMD EPYC).", "r²SCAN+rVV10 single point with band energies, 2 runs (7 atoms, 54 k-points): 3 s (bands at 2 k-points) and 6 s (bands at 36 k-points) on 4 vCPUs (AMD EPYC).", "Together these used 1.9 vCPU-minutes."]}}